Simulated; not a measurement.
{"formula": "LaMoO4", "space_group": "C2/c", "property": "surface energy and band edges", "of": {"face": "(0 1 0)", "termination": "2 O, with La at 0.79 Å beneath it as cut"}, "method": {"name": "r²SCAN+U (U = 2.7 eV on Mo) on a slab, with HSE06 for the band edges that are marked so", "program": "dft", "known_error": "Magnets with a gap are untested, and on ten faces of other crystals ionisation energies were on average 0.8 eV too low in r²SCAN and 0.4 eV off in HSE06, and up to 1.7 and 1.1 too low. No slab in those tests had a U."}, "notes": ["Those differ slightly, which adds to the error of any difference between the runs, and can by itself fail a check.", "The slab was started in the crystal's magnetic order, and no other was tried at the face.", "The band edges are the crystal's own, and leave out the face's states in the gap.", "The moments are sizes, for each element's outermost atoms, however deep those lie. Each is within a sphere whose radius is about 0.4 of its atom's shortest bond, so a change in that bond at the face changes the value by that alone.", "The cut breaks 14.0 La–O (2.49 Å) bonds per nm², for the two new faces together.", "The slab is bare and stoichiometric. A learned potential (PET-OMat) chose its cut and starting positions, from which r²SCAN+U relaxed it, with its middle held. A reconstruction may have been missed.", "The remaining notes are on the crystal's structure and ground state.", "The gap in r²SCAN+U may be too narrow, but a U on Mo or W can also open a gap in a crystal that is really a metal.", "r²SCAN+U can choose the wrong magnetic order, or give one to a crystal that really has none.", "A U can give moments to a compound with one d electron that really has none, as it does the metal SrVO₃, and VO₂, whose ions really pair."], "caution": "Some of these results are doubtful; see the notes after them.", "values": {"surface_energy_J_per_m2": 0.74, "ionisation_energy_eV": 5.14, "electron_affinity_eV": 4.02, "ionisation_energy_hse06_eV": 5.2, "electron_affinity_hse06_eV": 3.76, "gap_at_face_eV": 0.72, "filled_surface_states_above_valence_top_eV": 0.4, "tensile_surface_stress_averaged_over_directions_N_per_m": 1.1, "outer_atoms_move_out_from_slab_middle_A": {"O": -0.06}, "moment_within_spheres_of_topmost_atoms_μB": {"Mo": 0.45}, "their_moment_within_spheres_in_the_crystal_μB": {"Mo": 0.48}}, "structure": {"cell": {"a": 7.211, "b": 11.551, "c": 5.152, "beta": 129.69}, "sites": [["La", "4e", 0, 0.1333, 0.25], ["Mo", "4e", 0, 0.5966, 0.25], ["O", "8f", 0.1381, 0.2986, 0.6446], ["O", "8f", 0.2298, 0.4655, 0.187]], "relaxed_in": "r²SCAN+U (U = 2.7 eV on Mo)", "starting_structure": "a calculated one from the Alexandria database", "slab": {"atoms": 72, "thickness_A": 17.3, "surface_cell": {"a": 5.58, "b": 10.3, "gamma": 84.4}}}, "ground_state": {"method": "r²SCAN+U", "program": "dft", "energy_above_hull_meV_per_atom": 10, "magnetic_order": "antiferromagnetic"}, "notes_on_the_results": {"notes": ["In HSE06 the crystal and the slab may have their open shells in different states, so its band edges are less sure.", "In the slab's middle, the orbitals that have a U started from the crystal's own filling. Near its faces they went on from a thinner slab's, which had started from that too. The free atoms were slightly shaken. Some or all of the outer Mo ions ended in another filling than the crystal's. The outer ions' other fillings weren't searched, and one may lie lower.", "The remaining notes are on the crystal's structure and ground state.", "Learned potentials relaxed some other structures of this formula and put them higher, and DFT didn't calculate them, so one may still be lower.", "A U works against bonds between atoms of Mo or W, and favours moments in their place: in our tests with r²SCAN, it removed the pairs of MoO₂'s measured structure, and took the real La₂Mo₂O₇ from 9 to 67 meV per atom above the hull. Here such atoms have moments and lie near enough to bond, so those moments, the structure and any gap may be false, and the crystal may seem more stable than it is."]}, "run_times": {"this_property": ["The learned potential PET-OMat, first guess at the structure, which DFT may not use (24 atoms): 13 s on 4 vCPUs (AMD EPYC).", "The learned potential PET-OMat, screening and relaxations of candidate slabs, 4 runs: from 1.9 min (at most 96 atoms, 1 face) to 4.9 min (at most 96 atoms, 11 faces) on 16 vCPUs, summing to 14 min.", "r²SCAN+U relaxation in a fixed cell, 9 runs (spin-polarised): from 39 s (24 atoms, 30 k-points, 7 steps) to 5.3 min (72 atoms, 9 k-points, cell with vacuum, 8 steps) on 16 vCPUs (AMD EPYC), summing to 22 min.", "r²SCAN+U single point, 15 runs (spin-polarised): from 8 s (24 atoms, 40 k-points) to 2.6 min (72 atoms, 15 k-points, cell with vacuum) on 16 vCPUs (AMD EPYC), summing to 14 min.", "r²SCAN+U single point with band energies, 4 runs (spin-polarised): from 7 s (24 atoms, 24 k-points, bands at 1 k-point) to 5.7 min (72 atoms, 12 k-points, bands at 29 k-points, cell with vacuum) on 16 vCPUs (AMD EPYC), summing to 15 min.", "HSE06 single point with band energies (24 atoms, 24 k-points, bands at 3 k-points, spin-polarised): 52 s on 16 vCPUs (AMD EPYC).", "PBEsol+U single point, 2 runs (24 atoms, 8 k-points, spin-polarised): 7 to 11 s each on 4 vCPUs (Intel Xeon).", "PBEsol+U search for the lowest filling of the orbitals (24 atoms, 8 k-points, spin-polarised, light settings): 48 s on 4 vCPUs (AMD EPYC 9R45).", "HSE06 single point with band energies (24 atoms, 24 k-points, bands at 3 k-points, spin-polarised): 7.6 min on 16 vCPUs (AMD EPYC).", "HSE06 single point, 2 runs (48 atoms, 6 k-points, spin-polarised, cell with vacuum): 40 to 63 min each on 16 vCPUs (AMD EPYC).", "HSE06 single point (72 atoms, 4 k-points, spin-polarised, cell with vacuum): 43 min on 32 vCPUs (AMD EPYC).", "r²SCAN+U relaxation in a fixed cell (72 atoms, 6 k-points, spin-polarised, cell with vacuum, 15 steps): 54 min on 16 vCPUs (AMD EPYC).", "Together these used 84 vCPU-hours.", "These runs were for 4 cuts of its faces together."]}}